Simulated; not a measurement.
{"formula": "ZrNBr", "space_group": "R-3m", "property": "point defect", "of": {"defect": "N on Br's site"}, "method": {"name": "HSE06 supercell at one k-point, with the atoms held where r²SCAN+rVV10 left them after a search in PBEsol, and corrected for its size", "program": "VASP 6.6.1, with our DFT code for the band gap and the permittivities, and pydefect 0.10.1 for the correction"}, "notes": ["Charges from +2 to −2 were calculated, in a supercell of 48 atoms whose images lie 9.6 Å apart. There, at one mean-value k-point, away from Γ, VASP relaxed 16 defect structures with PBEsol, and then, with r²SCAN+rVV10, the best at each charge that the defect held. A relaxation stops, often at its first step in the second functional, once it is predicted to gain under 4 meV more in the first or 8 meV in the second, and that gain is counted. One that runs out of steps may have up to 50 meV left. The size correction (after Kumagai and Oba) uses a static permittivity of 5.9 to 14.4 by axis.", "Only the nearest neighbours are listed, so longer bonds may be left out.", "The remaining notes are on the crystal's structure and ground state.", "The gap in r²SCAN+rVV10 is typically 20 to 30% too narrow, by our tests."], "caution": "Some of these results are doubtful; see the notes after them.", "values": {"host_band_gap_eV": 2.37, "stable_charges": null, "transition_levels": [{"charges": "+2/+1", "above_valence_band_eV": 0.57, "below_conduction_band_eV": 1.79}, {"charges": "+1/-2", "above_valence_band_eV": null, "below_conduction_band_eV": null}]}, "structure": {"cell": {"a": 3.641, "c": 29.342}, "sites": [["Zr", "6c", 0, 0, 0.1224], ["N", "6c", 0, 0, 0.1961], ["Br", "6c", 0, 0, 0.3884]], "relaxed_in": "r²SCAN+rVV10", "starting_structure": "a calculated one from the Materials Project"}, "ground_state": {"method": "r²SCAN+rVV10", "program": "our DFT code", "energy_above_hull_meV_per_atom": 0, "magnetic_order": "none"}, "notes_on_the_results": {"notes": ["VASP then ran HSE06 on five of the defect's structures and on the perfect cell, with the atoms held. Those are the states that were stable in r²SCAN or might become so, and the hybrid hasn't tested any other charge. The valence-band top is the perfect cell's highest level, moved by r²SCAN's step from its k-point to the true top, and the gap of 2.4 eV is HSE06's by our DFT code.", "The study in r²SCAN has these doubts. The closed shell at a charge of 0 came out unstable beside a stable open one, from whose structure it wasn't started. So a lower form or spin of it may have been missed, and its energy and levels aren't settled. That charge may be the lowest in mid-gap, so the energy there isn't settled. The hybrid ran only on its structures, so a level beside a charge of 0 isn't settled here either.", "As the Fermi level rises through the gap, the defect's charge seems to go from +2 to +1, then −2. (+2/+1) lies 0.57 eV above the valence-band top and 1.79 eV below the conduction-band bottom. (+1/−2) isn't settled, and came out 1.18 eV above the valence-band top and 1.19 eV below the conduction-band bottom. It takes more than one electron at once (negative U), and there the charge 0 lies 0.01 eV higher and −1 lies 0.70 eV higher.", "Counting from the valence-band top, the study from r²SCAN+rVV10's energies, in the same gap, has (+2/+1) at 0.54 eV; (+1/−2) at 1.07 eV. Not all of that study's levels are settled.", "At a charge of −2, it has 3 Zr at 2.08 Å and 3 N at 2.68 Å, where Br had 3 Zr at 2.89 Å and 3 N at 3.20 Å, and lies 1.0 Å off the site. At a charge of +1, with one unpaired electron and 58% of the atoms' spin on one N, it has 3 N at 1.43 to 3.03 Å and 2 Zr at 2.12 Å, where Br had 3 Zr at 2.89 Å and 3 N at 3.20 Å (of which 1 Zr is now 3.25 Å away), and lies 1.6 Å off the site. At a charge of +2, it has 3 N at 1.26 to 2.91 Å and 3 Zr at 2.20 to 3.06 Å, where Br had 3 Zr at 2.89 Å and 3 N at 3.20 Å, and lies 1.4 Å off the site.", "At a charge of +1, HSE06 leaves a force of 1.4 eV/Å, net of any in the perfect cell, on an atom, so that state might gain up to some tenths of an eV by relaxing."], "on_the_method": {"known_error": "This sort of defect wasn't checked systematically, but donors' levels deeper than 0.1 eV were 0.3 eV from measured ones on average, and anion vacancies' 0.5 eV."}}, "run_times": {"this_property": ["Our DFT code, r²SCAN single point, 2 runs (6 atoms): 6 s (100 k-points) and 9 s (432 k-points) on 4 vCPUs (AMD EPYC).", "Our DFT code, r²SCAN single point with band energies, 2 runs (6 atoms, 100 k-points): 7 s (bands at 33 k-points) and 8 s (bands at 81 k-points) on 4 vCPUs (AMD EPYC).", "Our DFT code, HSE06 single point with band energies (6 atoms, 100 k-points, bands at 1 k-point): 21 s on 16 vCPUs (AMD EPYC).", "Our DFT code, r²SCAN single point with band energies (6 atoms, 169 k-points, bands at 4 k-points): 6 s on 4 vCPUs (AMD EPYC).", "Our DFT code, r²SCAN DFPT Γ-point phonons, permittivity and Born charges with their ground state (6 atoms, 169 k-points, further k-points of its own for the field's response): 14 s on 16 vCPUs (AMD EPYC).", "pydefect, finite-size charge corrections, 23 runs: 2 to 4 s each on 4 vCPUs (AMD EPYC), summing to 53 s.", "Its runs, timed or not, include those on the perfect crystal, and the semilocal search for the defect's structures."]}}